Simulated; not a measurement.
{"formula": "Y3ScO6", "space_group": "Cmc2_1", "property": "point defect", "of": {"defect": "Sc on Y's site", "site": ["Y", "8b", 0.1998, 0.3874, 0.053]}, "method": {"name": "r²SCAN supercell at one k-point, searched from several starting structures in PBEsol, corrected for its size, and set against HSE06's band edges", "program": "VASP 6.6.1, with our DFT code for the band edges and the permittivity, and pydefect 0.10.1 for the correction"}, "notes": ["Where Sc has a partly filled d or f shell, its levels are less sure, since r²SCAN misplaces such a shell.", "An electron that might trap itself beside it wasn't sought. This Sc has no valence electron left to give once the defect's charge is 0, so at +2 the further holes are on the host's atoms. Only the nearest neighbours are listed, so longer bonds may be left out. HSE06 often makes so wide a gap too narrow, by a few tenths of an eV or, in the widest, by over 2 eV, so levels may lie further from one edge or both than is given, and one just inside the true gap may be missed. The edges' error also passes into the formation energies of charged states, and of those with a shallow or localised carrier.", "The remaining notes are on the crystal's structure and ground state.", "The gap in r²SCAN is typically 20 to 30% too narrow, by our tests."], "caution": "Some of these results are doubtful; see the notes after them.", "structure": {"cell": {"a": 8.909, "b": 10.938, "c": 5.533}, "sites": [["Y", "4a", 0, 0.1028, 0], ["Y", "8b", 0.1998, 0.3874, 0.053], ["Sc", "4a", 0, 0.3388, 0.57], ["O", "4a", 0, 0.2775, 0.2254], ["O", "4a", 0, 0.4825, 0.8346], ["O", "8b", 0.1557, 0.2477, 0.7494], ["O", "8b", 0.1608, 0.0147, 0.2743]], "relaxed_in": "r²SCAN", "starting_structure": "a calculated one from the Alexandria database"}, "values": {"host_band_gap_eV": 5.39, "stable_charges": [0], "further_charges_may_be_stable": true, "transition_levels": [], "formation_energy_with_fermi_level_at_valence_band_top_eV": {"0": 0.31}, "formation_energy_with_fermi_level_in_mid_gap_eV": 0.31, "growth_for_these_energies": {"favours_the_defect": "most", "chemical_potentials_from_elements_at_0_K_eV": {"Sc": -7.99, "Y": -8.03}, "in_equilibrium_with": ["the phases into which the crystal would decompose, in its place", "solid Sc₂O₃ from the Materials Project", "solid Y₂O₃ from the Materials Project"]}}, "ground_state": {"method": "r²SCAN", "program": "our DFT code", "energy_above_hull_meV_per_atom": 66, "magnetic_order": "none"}, "notes_on_the_results": {"notes": ["Charges from +2 to −2 were calculated, in a supercell of 80 atoms whose images lie 10.5 Å apart. There, at one mean-value k-point, away from Γ, VASP relaxed 18 defect structures with PBEsol, and then, with r²SCAN, the best at each charge that the defect held. A relaxation stops, often at its first step in the second functional, once it is predicted to gain under 4 meV more in the first or 8 meV in the second, and that gain is counted. One that runs out of steps may have up to 50 meV left. The size correction (after Kumagai and Oba) uses a static permittivity of 14.4 to 17.9 by axis. Of two sites it is on the one that is lowest at a charge of 0, by 0.39 eV in PBEsol. Its other charges were started only there, and on another site its levels may differ.", "Aligned by the mean electrostatic potential, HSE06's valence-band top lies 0.73 eV below r²SCAN's, and its conduction-band bottom 0.36 eV above r²SCAN's, whose gap is 4.30 eV with the supercell's settings. Unless it is said below, a deep level stays put while those edges move, so its depth changes by that edge's shift.", "The charges' crossing (+2/0) lies 0.42 eV above the valence-band top.", "At a charge of 0, it has 6 O at 2.11 to 2.26 Å, where Y had 6 O at 2.23 to 2.39 Å. At a charge of +2, it has 6 O at 2.02 to 2.24 Å, where Y had 6 O at 2.23 to 2.39 Å, and lies 0.4 Å off the site, and one O atom has moved 1.6 Å off its site, and two O have formed a bond of 1.51 Å. At a charge of +1 the defect has the localised hole. It is shared by two O, which close from 2.72 to 2.40 Å and hold 40% and 37% of its orbital.", "These energies put the crystal 61 meV per atom above its competing phases of other formulas, so it is taken as level with them, which narrows the chemical potentials' range or fixes them.", "The following capture's numbers are only for information, and aren't settled, since the energy of one of its two charges isn't. At a charge of +1 the defect can capture an electron from the conduction-band bottom, which frees 4.70 eV. The atoms then move, by 2.6 amu^½ Å in mass-weighted distance, and give 1.33 eV to phonons, so the emission peaks at 3.36 eV. Of that relaxation, 0.34 eV is the correction for the cell's size, mostly for the ions' polarisation beyond it. The motion and its forces are only those within the cell. By the forces that set off that motion, the phonons' mean energy is 53 meV, and so the Huang–Rhys factor is 25. That makes the band 0.63 eV wide at half its height in the cold, and 0.71 eV at 300 K. The two states' parabolas cross 2.1 eV up, which is the classical barrier to capture without light. Any error in HSE06's gap passes into these energies.", "A hole traps itself beside it by 0.69 eV, and in the perfect crystal by 0.55 eV, so the defect hardly binds it, and the energy and levels at a charge of +1 aren't counted. Whether a charge more positive than 0 is stable isn't known, since that turns on an energy that this method can't give.", "These numbers aren't settled, and are only for information. With the Fermi level at the valence-band top, the formation energy came out at −0.53 eV at a charge of +2 and −0.38 eV at +1. A localised carrier's energy is from an orbital of the distorted cell without it, and moves with its band edge from r²SCAN to HSE06. Counted from the valence-band top, the runs put the level (+2/+1) at 0.15 eV and the level (+1/0) at 0.69 eV.", "O₂ is taken as no richer than at 1000 K and 1 bar, and all else is at 0 K. No growth is in equilibrium with so unstable a crystal. Its own atoms' chemical potentials are on average 0.06 eV higher than those that are used, and one element's may be many times that, which would shift the formation energies, but not the levels.", "The remaining notes are on the crystal's structure and ground state.", "The crystal lies 66 meV per atom above another structure of this formula, one built by analogy with a form of Ho₃ScO₆, in space group R-3."], "on_the_method": {"known_error": "This sort of defect wasn't checked systematically, but donors' levels deeper than 0.1 eV were 0.4 eV from measured ones on average, and anion vacancies' 0.6 eV; formation energies were 0.5 eV off for Schottky and Frenkel pairs, nearly all in halides, and a like calculation of neutral oxygen vacancies was 0.8 eV off."}}, "run_times": {"this_property": ["Our DFT code, r²SCAN single point (20 atoms, 36 k-points): 12 s on 4 vCPUs (AMD EPYC).", "Our DFT code, HSE06 single point with band energies (20 atoms, 36 k-points, bands at 3 k-points): 87 s on 16 vCPUs (AMD EPYC).", "Our DFT code, r²SCAN single point with band energies (20 atoms, 64 k-points, bands at 4 k-points): 14 s on 4 vCPUs (AMD EPYC).", "Our DFT code, r²SCAN DFPT Γ-point phonons, permittivity and Born charges with their ground state (20 atoms, 36 k-points, further k-points of its own for the field's response): 52 s on 16 vCPUs (AMD EPYC).", "pydefect, finite-size charge corrections, 21 runs: 2 to 5 s each on 4 vCPUs, summing to 50 s.", "Its runs, timed or not, include those on the perfect crystal, and any on an element, but not those behind its hull of competing phases."]}}